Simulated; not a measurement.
{"material": "amorphous SiO₂/largely crystalline HfO₂ with an oxide layer of 75% In and 25% La", "family": "dipole layers between amorphous silica and largely crystalline hafnia", "design": {"dopant": "La", "codopant": "In", "share": 75}, "added_cations_1e14_per_cm2": {"In": 5.44, "La": 1.81}, "method": "Learned potentials made this structure. NEP89 quenched the two films, and PET-MAD relaxed them, and then, with every mass set to 25 u, melted the middle of the stack at 5000 K, held it at 3200 K for 4.5 ps, cooled it to 1400 K in 9 ps and then to 100 K, and relaxed it. r²SCAN at 500 eV (PAW, Γ point, dipole correction) then relaxed it for up to 12 steps, towards 0.12 eV/Å. Atoms tagged 0 stayed where the potentials put them, and those tagged 2 moved as one body. The undoped stacks' and crystalline oxides' values were calculated beforehand in the DFT code, with the same PAW files. A threshold shift is the vacuum step of a blank, which is the same stack with a layer of HfO₂, less this stack's.", "check_against_measurements": "This method missed its check: for six elements, differences between mean shifts were 0.32 V off, where 0.25 was allowed and predicting no change gives 0.44. That supports a large change's direction, and not its size. The other quantities are unchecked. No measured shift was compared for In.", "limits": "There is no silicon channel, gate metal or fixed charge, and the layer was put at the interface by hand. The potentials have no explicit long-range electrostatics. PET-MAD's energies favour large dipoles more than r²SCAN's do, so it probably exaggerates differences between layers. The slab's free faces can set its gap. The melt's height is fixed by an assumed volume for each oxide, which the added thickness mostly repeats.", "note": "This is one small glass. Its step scatters from glass to glass by 0.6 to 1.2 V, depending on the layer, so only the mean of many is a prediction. A state's shares are as the DFT code divides it among the atoms, and another division would give other shares.", "zero_of_the_shifts": "The blank only adds HfO₂ to HfO₂, which should shift nothing, yet its vacuum step lies 0.26 ± 0.05 V from that of the stack with no layer, for an unknown cause. So the zero of these shifts is unsure by about that much, and those from the blank were mostly more negative than the measured ones. This layer's mean shift is negative from the blank and positive from the stack with no layer, so the calculation doesn't show which way it moves a threshold.", "threshold_shift_of_all_cells_V": {"mean": -0.252, "standard_error": 0.069, "cells": 127, "mean_from_the_stack_with_no_layer": 0.016}, "r2SCAN": {"vacuum_step_hafnia_less_silica_eV": -1.573, "slab_gap_eV": 3.326, "highest_filled_state_shares": {"Si": 0.03, "O": 0.95, "Hf": 0.01, "In": 0.0, "La": 0.01}, "lowest_empty_state_shares": {"Si": 0.04, "O": 0.56, "Hf": 0.08, "In": 0.31, "La": 0.01}, "threshold_shift_V": -0.344, "largest_force_left_eV_per_angstrom": 0.308, "dopants": {"In": {"effective_coordination_number": 4.6, "oxygen_bond_angstrom": 2.099, "share_of_its_oxygens_on_Si": 0.42, "share_of_its_oxygens_on_Hf": 0.67}, "La": {"effective_coordination_number": 5.83, "oxygen_bond_angstrom": 2.445, "share_of_its_oxygens_on_Si": 0.33, "share_of_its_oxygens_on_Hf": 0.67}}, "Si_O_Si_bridges": 42, "oxygens_on_one_Si": 12, "O_O_bonds": 0}, "structure_from_the_learned_potentials": {"cell_angstrom": [10.5, 10.5, 29.0], "elements": "Si Si O O Si O Si O O O O O Si O O O Si O O O O Si O O Si O O O O O Si O O O O O O Si O O Si O O O Si O O O O O O Si O Si O O O Si O Si Si O Si Si Si Si Si O Si O Si O O O O Hf O Hf O O Hf O O Hf Hf Hf O Hf Hf O Hf O O O O O O O O Hf Hf O O O Hf Hf O Hf O O O O O Hf O O Hf Hf O O O Hf O O O O O Hf O O O Hf Hf O O O O Hf Hf Hf O O O O O O In O O O In La O In O In O In O O O In La O", "tags": "11101100101010010100111100111001100011101110011100100000011110100000011022212222111112112111122221212221221222112112221111211121112221221121212111111111111111111111", "positions_angstrom": [[9.455, 8.241, 11.382], [10.004, 4.248, 11.746], [9.515, 7.358, 10.023], [8.092, 8.083, 7.681], [0.129, 2.57, 9.032], [8.464, 7.791, 12.596], [3.524, 4.917, 7.706], [3.116, 3.634, 6.762], [2.908, 1.018, 10.546], [4.098, 6.416, 5.214], [3.426, 10.0, 12.635], [0.769, 2.7, 5.785], [2.392, 0.787, 12.097], [2.774, 8.664, 6.184], [2.64, 6.227, 7.347], [7.62, 1.298, 9.588], [5.498, 5.743, 5.846], [0.081, 3.531, 10.366], [1.29, 6.825, 5.258], [4.812, 10.078, 5.778], [6.347, 6.372, 13.321], [3.602, 4.872, 10.79], [2.062, 5.284, 10.793], [4.815, 9.782, 10.308], [6.309, 0.128, 5.972], [5.06, 5.32, 7.353], [7.246, 8.428, 14.87], [4.188, 6.35, 11.507], [3.757, 4.508, 9.227], [6.863, 2.955, 7.416], [2.055, 2.389, 6.741], [5.088, 1.712, 9.216], [3.633, 4.2, 14.94], [10.346, 6.828, 7.6], [1.585, 2.335, 8.299], [8.13, 5.674, 8.694], [0.924, 0.293, 12.398], [8.848, 0.689, 10.447], [5.75, 0.702, 12.324], [6.619, 6.899, 5.79], [8.52, 2.184, 13.213], [10.164, 1.131, 9.623], [6.602, 6.461, 10.675], [3.594, 10.123, 8.213], [2.75, 7.057, 5.953], [8.626, 4.935, 11.273], [6.668, 3.806, 10.039], [8.899, 9.628, 10.755], [6.418, 1.572, 5.213], [9.166, 7.465, 5.358], [8.513, 1.339, 11.869], [3.431, 10.082, 6.607], [10.021, 4.987, 5.848], [7.791, 7.989, 6.073], [2.642, 0.963, 6.243], [6.151, 4.342, 5.239], [6.517, 0.387, 7.557], [5.681, 6.889, 11.934], [0.433, 8.214, 12.058], [4.05, 0.459, 9.509], [4.934, 9.901, 11.904], [9.66, 3.036, 7.768], [7.491, 5.176, 10.128], [9.029, 7.041, 8.52], [10.364, 6.546, 5.988], [6.956, 3.012, 5.782], [6.589, 1.735, 8.443], [8.534, 3.008, 5.386], [9.867, 3.431, 6.194], [2.667, 2.022, 13.104], [7.688, 7.135, 13.906], [7.341, 9.453, 5.52], [6.024, 7.415, 23.781], [8.416, 9.164, 21.774], [3.216, 0.414, 23.728], [1.09, 0.724, 17.199], [5.695, 2.165, 21.97], [9.833, 0.411, 22.259], [6.023, 0.416, 23.781], [3.167, 9.166, 21.771], [3.224, 5.752, 19.593], [7.05, 2.954, 13.357], [4.462, 3.979, 20.113], [3.116, 2.306, 19.664], [6.65, 2.152, 15.294], [7.168, 9.164, 23.358], [4.844, 1.482, 15.014], [5.66, 0.619, 18.478], [4.582, 7.415, 22.254], [1.269, 5.655, 16.431], [3.045, 9.178, 19.279], [6.727, 0.382, 16.569], [6.734, 5.432, 18.96], [5.695, 5.664, 21.969], [3.166, 2.166, 21.772], [0.774, 0.412, 23.784], [3.166, 5.668, 21.772], [8.437, 1.349, 14.597], [8.464, 3.916, 23.733], [3.041, 2.31, 14.99], [1.919, 5.662, 23.359], [6.023, 3.916, 23.783], [0.444, 9.164, 21.971], [4.379, 9.611, 17.86], [7.169, 5.664, 23.359], [1.919, 2.163, 23.359], [9.056, 8.667, 17.815], [7.168, 2.164, 23.359], [0.774, 3.913, 23.787], [3.214, 3.915, 23.727], [1.878, 7.027, 18.913], [4.154, 7.519, 20.064], [8.416, 2.166, 21.775], [3.226, 5.851, 15.846], [10.018, 2.103, 17.999], [3.216, 7.415, 23.73], [9.832, 7.412, 22.259], [4.583, 3.916, 22.255], [2.016, 0.76, 19.086], [6.907, 2.369, 18.921], [2.481, 0.3, 15.666], [5.667, 4.029, 18.231], [0.444, 5.663, 21.972], [4.392, 2.235, 18.089], [10.285, 0.021, 15.898], [9.536, 3.847, 20.128], [0.443, 2.163, 21.974], [0.279, 7.447, 17.617], [4.024, 5.3, 17.729], [9.595, 7.447, 20.118], [0.776, 7.413, 23.784], [1.92, 9.162, 23.358], [9.832, 3.912, 22.26], [7.063, 10.153, 19.433], [8.465, 7.415, 23.734], [8.465, 0.413, 23.732], [4.368, 0.435, 20.111], [8.762, 2.13, 19.573], [4.583, 0.416, 22.256], [8.721, 9.235, 19.7], [5.694, 9.166, 21.968], [9.709, 0.387, 20.121], [8.416, 5.667, 21.774], [6.495, 3.647, 16.465], [4.231, 3.753, 11.712], [9.806, 5.652, 17.954], [1.852, 6.705, 12.128], [8.55, 6.021, 14.656], [9.751, 3.193, 12.989], [1.968, 3.962, 19.312], [5.886, 2.628, 11.545], [1.102, 9.395, 14.234], [2.047, 6.883, 14.171], [0.557, 3.991, 17.764], [1.66, 2.625, 16.513], [8.472, 9.641, 16.019], [10.426, 7.887, 15.678], [8.577, 5.664, 19.618], [0.284, 5.356, 12.644], [4.229, 7.492, 15.702], [5.521, 8.471, 12.36], [0.069, 6.032, 14.644], [4.868, 9.476, 15.41], [1.449, 9.205, 17.884]]}, "structure_after_r2SCAN": {"cell_angstrom": [10.5, 10.5, 29.0], "elements": "Si Si O O Si O Si O O O O O Si O O O Si O O O O Si O O Si O O O O O Si O O O O O O Si O O Si O O O Si O O O O O O Si O Si O O O Si O Si Si O Si Si Si Si Si O Si O Si O O O O Hf O Hf O O Hf O O Hf Hf Hf O Hf Hf O Hf O O O O O O O O Hf Hf O O O Hf Hf O Hf O O O O O Hf O O Hf Hf O O O Hf O O O O O Hf O O O Hf Hf O O O O Hf Hf Hf O O O O O O In O O O In La O In O In O In O O O In La O", "tags": "11101100101010010100111100111001100011101110011100100000011110100000011022212222111112112111122221212221221222112112221111211121112221221121212111111111111111111111", "positions_angstrom": [[9.425, 8.287, 11.311], [9.998, 4.284, 11.667], [9.547, 7.302, 10.024], [8.092, 8.083, 7.681], [0.132, 2.57, 9.008], [8.427, 7.886, 12.524], [3.524, 4.917, 7.706], [3.116, 3.634, 6.762], [2.927, 1.091, 10.51], [4.098, 6.416, 5.214], [3.585, 10.222, 12.648], [0.769, 2.7, 5.785], [2.464, 0.926, 12.082], [2.774, 8.664, 6.184], [2.64, 6.227, 7.347], [7.6, 1.365, 9.638], [5.498, 5.743, 5.846], [0.081, 3.556, 10.301], [1.29, 6.825, 5.258], [4.812, 10.078, 5.778], [6.315, 6.488, 13.328], [3.655, 4.897, 10.803], [2.082, 5.168, 10.854], [4.831, 9.844, 10.278], [6.309, 0.128, 5.972], [5.06, 5.32, 7.353], [7.264, 8.637, 14.77], [4.186, 6.411, 11.442], [3.752, 4.529, 9.231], [6.863, 2.955, 7.416], [2.055, 2.389, 6.741], [5.082, 1.737, 9.17], [3.706, 4.524, 14.733], [10.346, 6.828, 7.6], [1.585, 2.335, 8.299], [8.13, 5.674, 8.694], [1.06, 0.312, 12.425], [8.862, 0.654, 10.369], [5.946, 0.737, 12.236], [6.619, 6.899, 5.79], [8.697, 2.168, 13.087], [10.164, 1.109, 9.542], [6.617, 6.478, 10.673], [3.594, 10.123, 8.213], [2.75, 7.057, 5.953], [8.543, 4.814, 11.231], [6.587, 3.842, 9.906], [8.816, 9.576, 10.537], [6.418, 1.572, 5.213], [9.166, 7.465, 5.358], [8.736, 1.178, 11.864], [3.431, 10.082, 6.607], [10.021, 4.987, 5.848], [7.791, 7.989, 6.073], [2.642, 0.963, 6.243], [6.151, 4.342, 5.239], [6.517, 0.387, 7.557], [5.671, 6.942, 11.899], [0.408, 8.353, 11.962], [4.044, 0.498, 9.479], [5.037, 9.988, 11.857], [9.66, 3.036, 7.768], [7.447, 5.174, 10.089], [9.029, 7.041, 8.52], [10.364, 6.546, 5.988], [6.956, 3.012, 5.782], [6.589, 1.735, 8.443], [8.534, 3.008, 5.386], [9.867, 3.431, 6.194], [2.665, 2.236, 12.992], [7.665, 7.291, 13.863], [7.341, 9.453, 5.52], [6.181, 7.804, 23.487], [8.573, 9.553, 21.48], [3.373, 0.803, 23.434], [1.215, 1.02, 16.988], [5.852, 2.554, 21.676], [9.99, 0.8, 21.965], [6.18, 0.804, 23.487], [3.324, 9.554, 21.477], [3.333, 6.13, 19.302], [7.267, 3.016, 13.136], [4.611, 4.364, 19.815], [3.266, 2.714, 19.377], [6.756, 2.454, 15.084], [7.325, 9.553, 23.064], [4.966, 1.812, 14.774], [5.844, 1.11, 18.243], [4.739, 7.804, 21.96], [1.35, 5.808, 16.21], [3.248, 9.649, 19.066], [6.846, 0.765, 16.415], [6.795, 5.938, 18.625], [5.852, 6.053, 21.675], [3.323, 2.554, 21.478], [0.931, 0.8, 23.49], [3.323, 6.057, 21.478], [8.516, 1.416, 14.509], [8.621, 4.304, 23.439], [3.138, 2.63, 14.84], [2.076, 6.05, 23.065], [6.18, 4.304, 23.489], [0.601, 9.552, 21.677], [4.625, 10.012, 17.676], [7.326, 6.053, 23.065], [2.076, 2.551, 23.065], [9.085, 9.107, 17.559], [7.325, 2.552, 23.065], [0.931, 4.301, 23.493], [3.372, 4.303, 23.433], [1.85, 7.172, 18.687], [4.247, 7.914, 19.77], [8.573, 2.554, 21.481], [3.205, 6.194, 15.57], [10.071, 2.399, 17.733], [3.373, 7.804, 23.436], [9.989, 7.801, 21.965], [4.74, 4.304, 21.961], [2.201, 1.13, 18.852], [7.008, 2.927, 18.628], [2.686, 0.628, 15.578], [5.78, 4.495, 17.89], [0.601, 6.051, 21.678], [4.528, 2.629, 17.783], [10.518, 0.218, 15.666], [9.622, 4.188, 19.821], [0.6, 2.552, 21.68], [0.293, 7.786, 17.513], [4.128, 5.742, 17.424], [9.729, 7.847, 19.778], [0.933, 7.801, 23.49], [2.078, 9.55, 23.064], [9.989, 4.301, 21.966], [7.409, 11.002, 19.311], [8.622, 7.804, 23.44], [8.622, 0.802, 23.438], [4.545, 0.834, 19.851], [8.813, 2.429, 19.302], [4.74, 0.805, 21.962], [8.855, 9.684, 19.43], [5.851, 9.554, 21.674], [9.961, 0.738, 19.844], [8.573, 6.055, 21.48], [6.582, 4.018, 16.144], [4.363, 3.832, 11.729], [9.839, 5.971, 17.668], [1.704, 6.778, 11.887], [8.53, 6.202, 14.638], [9.916, 3.187, 12.894], [2.086, 4.3, 19.082], [5.956, 2.656, 11.451], [1.47, 9.416, 14.222], [2.0, 6.919, 13.904], [0.617, 4.291, 17.591], [1.754, 2.927, 16.343], [8.625, 9.967, 15.674], [10.509, 8.09, 15.546], [8.637, 6.019, 19.341], [0.129, 5.512, 12.512], [3.685, 8.124, 15.432], [5.541, 8.53, 12.29], [0.036, 6.215, 14.535], [4.961, 9.838, 15.303], [1.585, 9.503, 17.774]]}, "run_times": ["melt and quench of 2 cells with the learned potential PET-MAD, 64 runs (164 atoms): 2,007 to 5,425 s each on 4 vCPUs (AMD EPYC, Intel Xeon).", "r²SCAN relaxation, 127 runs (164 atoms): 134 to 1,088 s each on 16 vCPUs (AMD EPYC, Intel Xeon).", "HSE06 single point, 4 runs (164 atoms): 428 to 749 s each on 16 vCPUs (AMD EPYC)."]}